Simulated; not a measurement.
{"formula": "SrCuRuO6", "space_group": "C2", "property": "a calculation that gave no result", "of": {"calculation": "magnetocrystalline anisotropy", "settings": {"functional": "r2SCAN", "self-consistent": false}}, "method": {"name": "magnetocrystalline anisotropy, for the crystal as relaxed in r²SCAN+U (U = 3 eV on Cu)", "program": "dft"}, "notes": ["The remaining notes are on the crystal's structure and ground state.", "r²SCAN+U can choose the wrong magnetic order, or give one to a crystal that really has none."], "caution": "The crystal's structure or ground state is in some doubt; see the notes after the results.", "structure": {"cell": {"a": 5.41, "b": 8.54, "c": 5.232, "beta": 95.14}, "sites": [["Sr", "2a", 0, 0, 0], ["Cu", "2b", 0, 0.6959, 0.5], ["Ru", "2b", 0, 0.3522, 0.5], ["O", "4c", 0.1151, 0.5373, 0.7024], ["O", "4c", 0.1563, 0.2463, 0.7518], ["O", "4c", 0.1942, 0.8499, 0.6662]], "relaxed_in": "r²SCAN+U (U = 3 eV on Cu)", "starting_structure": "a calculated one from the Alexandria database"}, "ground_state": {"method": "r²SCAN+U", "program": "dft", "energy_above_hull_meV_per_atom": 113, "magnetic_order": "ferromagnetic", "kind_of_order_is_decided_in_this_method": false}, "notes_on_the_results": {"notes": ["The anisotropy is not settled, since second variation couldn't be solved, and self-consistent runs alone aren't made for an order of so low a symmetry. The finest k-mesh has 360 points, with a smearing of 0.1 eV.", "The remaining notes are on the crystal's structure and ground state.", "The magnetic order is undecided, since the lowest states are too close to rank with confidence.", "The gap depends on the order: in r²SCAN+U and on the same k-points, another state, with opposed spins and no net moment, has a gap of 0.31 eV.", "The crystal has moments on Ru, which has no U, and in our tests on such compounds so narrow a gap in r²SCAN+U was typically a seventh of HSE06's.", "The ground state leaves out spin–orbit coupling, which is strong on Ru, and can change or remove the moments, and with them the order and any gap."]}, "run_times": {"this_calculation": ["r²SCAN single point with force-theorem magnetic anisotropy, stopped by an error (9 atoms, 360 k-points, spin-polarised): 61 s on 16 vCPUs (AMD EPYC).", "r²SCAN single point (9 atoms, 360 k-points, spin-polarised): 34 s on 16 vCPUs (AMD EPYC).", "pymatgen, Ewald sums of magnetic dipoles: 1 s on 4 vCPUs (AMD EPYC).", "Together these used 25 vCPU-minutes."]}}